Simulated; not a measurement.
{"formula": "Na5U2Cl12", "space_group": "P-1", "property": "magnetic ground state among collinear orders", "method": {"name": "r²SCAN+U (U = 1 eV on uranium)", "program": "dft", "known_error": "On oxides and halides of Ce and uranium we have tested it on only two measured magnets, which are too few to give its error."}, "notes": ["The moments are spins alone, and a site's is that within a sphere whose radius is about 0.4 of its atom's shortest bond.", "The values with spin–orbit coupling rest on a further run, with no atom moved and the spins started along c. All the others leave it out. A small change in an actinide's spin doesn't show that the coupling matters little.", "The polarisation is averaged over about 0.1 eV.", "The moments on uranium are the spins alone, without the orbital moment, which opposes the spin and is usually as large or larger. The real moments on uranium, and their order, may be quite different, or they may vanish."], "caution": "Some of these results are doubtful; see the notes after them.", "structure": {"cell": {"a": 6.885, "b": 7.83, "c": 9.918, "alpha": 68.18, "beta": 85.12, "gamma": 73.28}, "sites": [["Na", "1a", 0, 0, 0], ["Na", "2i", 0.013, 0.7289, 0.5228], ["Na", "2i", 0.4993, 0.5265, 0.2058], ["U", "2i", 0.4864, 0.0074, 0.2468], ["Cl", "2i", 0.2009, 0.819, 0.2586], ["Cl", "2i", 0.2055, 0.3325, 0.2332], ["Cl", "2i", 0.2892, 0.3638, 0.5891], ["Cl", "2i", 0.2948, 0.7442, 0.9114], ["Cl", "2i", 0.3, 0.9167, 0.5493], ["Cl", "2i", 0.3026, 0.183, 0.9457]], "relaxed_in": "r²SCAN+U (U = 1 eV on uranium)", "starting_structure": "a calculated one from the Alexandria database"}, "values": {"magnetic_order": "ferromagnetic", "kind_of_order_is_decided_in_this_method": false, "net_moment_μB_per_formula_unit": 5.0, "magnetisation_T": 0.12, "site_moments_μB": {"U": 2.3}, "spin_polarisation_at_fermi_level_percent": 100, "whole_band_gap_of_the_insulating_spin_eV": 4.48, "with_spin_orbit": {"sizes_of_spin_moments_μB": {"U": 2.18}, "net_spin_moment_μB_per_formula_unit": 4.77}, "without_it_on_the_same_k_points": {"sizes_of_spin_moments_μB": {"U": 2.3}, "net_spin_moment_μB_per_formula_unit": 5.0}, "list_of_orders": [{"order": "parallel spins", "energy_meV_per_magnetic_atom": 0}, {"order": "spins opposed in all of the U–U pairs at 4.93 Å, none at 5.00 Å and none at 6.88 Å", "energy_meV_per_magnetic_atom": 0.1}, {"order": "spins opposed in none of the U–U pairs at 4.93 Å, none at 5.00 Å and all at 6.88 Å", "energy_meV_per_magnetic_atom": 0.4}, {"order": "spins opposed in all of the U–U pairs at 4.93 Å, none at 5.00 Å and all at 6.88 Å", "energy_meV_per_magnetic_atom": 0.8}]}, "ground_state": {"method": "r²SCAN+U", "program": "dft", "energy_above_hull_meV_per_atom": 13}, "notes_on_the_results": {"notes": ["By their coarse meshes of k-points, the list's energies can be several meV off.", "The magnetic order is undecided, since the lowest states are too close to rank with confidence. One of them has opposed spins and no net moment, and the values are for another.", "This is the lowest state found from 17 collinear starts. The list's distances and energies, per U, are from rougher runs with fewer k-points, on the structure relaxed from parallel spins. With the full k-points, and relaxed only where that promised a gain, the best other state (spins opposed in none of the pairs at 4.93 Å, none at 5.00 Å and all at 6.88 Å) lies 0.3 meV per U higher. The list leaves out further states, from +1.5 up.", "The electrons with a U may settle in several states, and this is the lowest that a search found in this cell.", "It is a half-metal, with its gap in the minority spin.", "The crystal comes out as a metal with its U, which suits insulators: a U favours moments, and an order of charges or orbitals that would open a gap can be missed."]}}